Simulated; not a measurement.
{"formula": "Nd3Ag4Sn4", "space_group": "Immm", "property": "electric field gradients and quadrupole couplings", "method": {"name": "r²SCAN", "program": "our DFT code", "known_error": "In our tests on 74 crystals, 83 quadrupole couplings of various elements lay typically 10% from the measured ones, and within 25% four times in five, though small ones can be far off."}, "notes": ["The gradients are for atoms at rest. Vzz is the tensor's principal value of largest size. A site's number counts its element's sites in the structure's order.", "Spin–orbit coupling is left out, which can move the gradients at and beside Sn. In our tests it moved some heavy elements' by next to nothing, and Bi's in Bi₂Se₃ by over half.", "In our tests on five metals of lanthanides with 4f in the core, each relaxed in both codes, our DFT code's and VASP's gradients at atoms other than the lanthanide and Pt differed by up to a quarter, and small ones and their asymmetries by more.", "The remaining notes are on the crystal's structure and ground state.", "Nd is calculated as trivalent, with its 4f electrons held in the core, so their moment and levels are left out. Its PAW file is pslibrary's, regenerated with an added f projector that was set by agreement with VASP.", "The ground state's values with spin–orbit coupling are our DFT code's without it, plus the changes that VASP finds in r²SCAN, since our DFT code can't add it with our PAW files that hold 4f electrons in the core."], "caution": "Some of these results are doubtful; see the notes after them.", "structure": {"cell": {"a": 4.666, "b": 7.386, "c": 15.527}, "sites": [["Nd", "2a", 0, 0, 0], ["Nd", "4j", 0.5, 0, 0.37], ["Ag", "8l", 0, 0.3058, 0.33], ["Sn", "4h", 0, 0.1939, 0.5], ["Sn", "4i", 0, 0, 0.2155]], "relaxed_in": "r²SCAN", "starting_structure": "a calculated one from the Materials Project"}, "values": {"sites": {"Nd1": {"Vzz_1e21_V_per_m2": null}, "Nd2": {"Vzz_1e21_V_per_m2": null}, "Ag": {"Vzz_1e21_V_per_m2": -3.09, "asymmetry": 0.38, "Vzz_axis": "at 44° to its shortest bond (to Sn)"}, "Sn1": {"Vzz_1e21_V_per_m2": 10.5, "asymmetry": 0.65}, "Sn2": {"Vzz_1e21_V_per_m2": 11.4, "asymmetry": 0.74}}}, "ground_state": {"method": "r²SCAN", "program": "our DFT code", "energy_above_hull_meV_per_atom": 0, "magnetic_order_without_4f_moments": "none"}, "notes_on_the_results": {"notes": ["In 10²¹ V/m², Vzz comes out as −5.16 (asymmetry 0.78) at Nd1 and +4.83 (asymmetry 0.12) at Nd2. That isn't given as a value, since the 4f electrons are frozen as a round shell, which leaves out their own gradient.", "By Löwdin's projections, Ag's d orbitals hold 9.78 electrons, and dxy + dx²−y² − (dxz + dyz)/2 − dz² is +0.01, with z along the axis of Vzz. These counts move charge from anions to cations, so they compare only between sites with like neighbours, and to about 0.03 electron. A positive imbalance makes Vzz more positive, but uneven p orbitals, which aren't counted, often outweigh it.", "At Sn1 and Sn2, a coarser mesh of k-points may change the gradient by up to a quarter, or by 0.04 × 10²¹ V/m² where it is small."]}, "run_times": {"this_property": ["Our DFT code, r²SCAN single point with electric field gradients, 2 runs (11 atoms): 16 s (432 k-points) and 25 s (768 k-points) on 16 vCPUs (AMD EPYC).", "Our DFT code, r²SCAN single point (11 atoms, 432 k-points): 22 s on 16 vCPUs (AMD EPYC).", "Together these used 17 vCPU-minutes."]}}